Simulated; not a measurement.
{"formula": "LiNdP4N8", "space_group": "Pnma", "property": "band gap", "method": {"name": "HSE06, without phonons or spin–orbit coupling", "program": "our DFT code", "known_error": "In our tests on crystals other than halides to which it gave 4 to 6 eV, HSE06 missed 14 measured band gaps by 0.4 eV on average, nearly always too narrow, and 28 edges of absorption by as much, either way."}, "notes": ["Real 4f levels can lie within the gap, and absorb light below it.", "Coordinates of k are in the reciprocal axes of the conventional cell.", "The remaining notes are on the crystal's structure and ground state.", "Nd is calculated as trivalent, with its 4f electrons held in the core, so their moment and levels are left out. Its PAW file is pslibrary's, regenerated with an added f projector that was set by agreement with VASP."], "structure": {"cell": {"a": 8.745, "b": 7.881, "c": 9.135}, "sites": [["Li", "4c", 0.0531, 0.25, 0.0658], ["Nd", "4c", 0.4138, 0.25, 0.0855], ["P", "8d", 0.0704, 0.5628, 0.1908], ["P", "8d", 0.2289, 0.5591, 0.918], ["N", "4c", 0.199, 0.25, 0.42], ["N", "4c", 0.4766, 0.25, 0.6388], ["N", "8d", 0.0763, 0.5661, 0.8171], ["N", "8d", 0.1296, 0.5571, 0.3593], ["N", "8d", 0.1971, 0.0252, 0.0788]], "relaxed_in": "r²SCAN", "starting_structure": "a calculated one from the Materials Project"}, "values": {"band_gap_eV": 4.81, "gap_type": "indirect", "valence_top_at": "zone-boundary point k = (0, 0.5, 0.5)", "conduction_bottom_at": "zone-boundary point k = (0.5, 0, 0)", "least_direct_gap_eV": 4.92, "least_direct_gap_at": "Γ"}, "ground_state": {"method": "r²SCAN", "program": "our DFT code", "energy_above_hull_meV_per_atom": 0, "band_gap_eV": 3.91, "magnetic_order_without_4f_moments": "none"}, "run_times": {"this_property": ["Our DFT code, HSE06 single point with band energies (56 atoms, 8 k-points, bands at 5 k-points): 6.0 min on 16 vCPUs (AMD EPYC)."]}}